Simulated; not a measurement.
{"formula": "Ca2Ge7O16", "space_group": "P-4b2", "property": "point defect", "of": {"defect": "Cl on O's site", "site": ["O", "8i", 0.0678, 0.8598, 0.3387]}, "method": {"name": "r²SCAN supercell at one k-point, searched from several starting structures in PBEsol, relaxed in VASP, given its energies by single points in our DFT code, corrected for its size, and set against HSE06's band edges, with VASP's changes of energy in a larger supercell of 200 atoms", "program": "VASP 6.6.1 for the supercells' structures, with our DFT code for their energies, our DFT code for the band edges and the permittivity, and pydefect 0.10.1 for the correction", "known_error": "Twenty donors' levels were 0.15 eV from measured ones on average, but the seven deeper than 0.1 eV were 0.4 off and the worst 1.4; formation energies were 0.5 eV off for Schottky and Frenkel pairs, nearly all in halides, and a like calculation of neutral oxygen vacancies was 0.8 eV off; those tests had no larger supercell. All those tests but the oxygen vacancies' had VASP's energies for the supercells, and not our DFT code's. The cells weren't relaxed again in our DFT code, which would usually change the energies only slightly."}, "notes": ["Only the nearest neighbours are listed, so longer bonds may be left out. An element's sites are numbered in the order in which the structure lists them. HSE06 often makes so wide a gap too narrow, by a few tenths of an eV or, in the widest, by over 2 eV, so levels may lie further from one edge or both than is given, and one just inside the true gap may be missed. The edges' error also passes into the formation energies of charged states, and of those with a shallow or localised carrier.", "The remaining notes are on the crystal's structure and ground state.", "The gap in r²SCAN is typically 20 to 30% too narrow, by our tests."], "structure": {"cell": {"a": 11.372, "c": 4.651}, "sites": [["Ca", "4g", 0.1648, 0.6648, 0], ["Ge", "2d", 0, 0.5, 0.5], ["Ge", "4g", 0.3664, 0.8664, 0], ["Ge", "8i", 0.0666, 0.1875, 0.4904], ["O", "8i", 0.001, 0.3833, 0.2519], ["O", "8i", 0.0279, 0.2806, 0.7759], ["O", "8i", 0.0678, 0.8598, 0.3387], ["O", "8i", 0.1698, 0.2343, 0.2311]], "relaxed_in": "r²SCAN", "starting_structure": "a measured one from the Crystallography Open Database"}, "values": {"host_band_gap_eV": 5.05, "stable_charges": [1, -1], "transition_levels": [{"charges": "+1/-1", "above_valence_band_eV": 4.27, "below_conduction_band_eV": 0.79}], "formation_energy_with_fermi_level_at_valence_band_top_eV": {"+1": -2.1, "-1": 6.44}, "formation_energy_with_fermi_level_in_mid_gap_eV": 0.43, "growth_for_these_energies": {"favours_the_defect": "most", "chemical_potentials_from_elements_at_0_K_eV": {"Cl": -1.79, "O": -2.73}, "in_equilibrium_with": ["elemental Ge", "solid GeO₂ from the Materials Project", "solid CaGe₂O₅ from the Materials Project", "solid CaCl₂ from the Materials Project"]}}, "ground_state": {"method": "r²SCAN", "program": "our DFT code", "energy_above_hull_meV_per_atom": 2, "magnetic_order": "none"}, "notes_on_the_results": {"notes": ["Charges from +1 to −1 were calculated, in a supercell of 100 atoms whose images lie 9.3 Å apart. There, at one mean-value k-point, away from Γ, VASP relaxed 38 defect structures with PBEsol, and then, with r²SCAN, the best at each charge that the defect held. A relaxation stops, often at its first step in the second functional, once it is predicted to gain under 4 meV more in the first or 8 meV in the second, and that gain is counted. One that runs out of steps may have up to 50 meV left. The size correction (after Kumagai and Oba) uses a static permittivity of 9.4 to 9.6 by axis. Each of three sites of O had its own search through the charges. The numbers here are for the site O3, on which the defect costs least in r²SCAN, to within 0.05 eV, at a charge of −1. Of the four sites that O has, only three were calculated.", "Aligned by the mean electrostatic potential, HSE06's valence-band top lies 0.85 eV below r²SCAN's, and its conduction-band bottom 0.35 eV above r²SCAN's, whose gap is 3.86 eV with the supercell's settings. Unless it is said below, a deep level stays put while those edges move, so its depth changes by that edge's shift.", "The formation energies and levels are from single points in our DFT code with r²SCAN, at the same k-point, on the structures that VASP relaxed: the perfect cell's and the defect's at charges of +1 and −1, and also as the trapped electron distorts it. The elements' energies are our DFT code's too, as the chemical potentials are. The structures, the spins, the orbitals that decide which states count, the changes in the larger supercell and the relaxation that follows a capture are VASP's. So are r²SCAN's own gap and band edges above. Any other structure's energy is VASP's, plus the two codes' difference at the nearest of those charges.", "With r²SCAN, VASP also relaxed the states that are stable or nearly so in a larger supercell, of 200 atoms whose images lie 14.7 Å apart, and corrected them likewise. That changed their energies by +0.02 eV at +1, +0.02 eV at 0 with the electron trapped and +0.01 eV at −1. The results include those changes, while the structures, the relaxation that follows a capture and any other state's energy are the first cell's. Counting from the valence-band top, the first cell alone gave (+1/−1) at 4.27 eV.", "The level (+1/−1) takes more than one electron at once (negative U), and there the charge 0 lies 0.19 eV higher with its electron self-trapped (and its self-interaction taken out).", "At a charge of +1, it has 2 Ge at 2.21 to 2.51 Å and 1 Ca at 3.13 Å, where O had 2 Ge at 1.78 Å and 1 Ca at 2.93 Å, and lies 0.4 Å off the site. At a charge of −1, it has 2 Ge at 2.59 to 2.81 Å and 4 O at 2.78 to 3.10 Å, where O had 2 Ge at 1.78 Å and 1 O at 2.95 Å, and lies 1.9 Å off the site.", "These energies put the crystal 2 meV per atom above its competing phases of other formulas, which is within the functional's error, so it is taken as level with them, which narrows the chemical potentials' range or fixes them.", "The following capture's numbers are only for information, and aren't settled, since one of its two states is never stable. At a charge of 0 the defect can capture a hole from the valence-band top, which frees 4.46 eV. The atoms then move, by 4.2 amu^½ Å in mass-weighted distance, and give 1.91 eV to phonons, so the emission peaks at 2.56 eV. Of that relaxation, 0.38 eV is the correction for the cell's size, mostly for the ions' polarisation beyond it. The motion and its forces are only those within the cell. By the forces that set off that motion, the phonons' mean energy is 58 meV, and so the Huang–Rhys factor is 33. That makes the band 0.78 eV wide at half its height in the cold, and 0.87 eV at 300 K. The two states' parabolas cross 0.86 eV up, which is the classical barrier to capture without light. Any error in HSE06's gap passes into these energies. This capture is at the level (+1/0), 4.46 eV above the valence-band top and 0.59 eV below the conduction-band bottom. That isn't among the levels above, since the state at a charge of 0 misses being stable by 0.19 eV where it comes nearest. In that state the electron traps itself. 38% of its orbital is on one Ge, with 40% in all on three O and 11% on one Cl nearby. The Ge's 4 bonds to O, of 1.75 to 1.94 Å, lengthen by between 0.08 and 0.15 Å, and its bond to Cl, of 2.51 Å, lengthens by 0.23 Å. The Ge moves 0.22 Å relative to those neighbours.", "The levels on the other sites are only for information, and are from r²SCAN's energies in the first supercell, counted from HSE06's valence-band top. On O2 it costs 1.22 eV more in mid-gap, and has (+1/−1) at 4.06 eV. On O1 it costs 1.36 eV more in mid-gap, and has (+1/−1) at 4.30 eV.", "With the Fermi level at the valence-band top, the formation energy is 2.37 eV at a charge of 0. By these runs that charge is never stable.", "Cl₂ and O₂ are taken as no richer than at 1000 K and 1 bar, and all else is at 0 K. With the Fermi level less than 2.10 eV above the valence-band top its energy is below zero, so it would form until it had pushed the Fermi level back. The supercell's shape and volume were held, and the strain around this Cl reaches its images, so the formation energies may be too high or too low."]}, "run_times": {"this_property": ["Our DFT code, r²SCAN single point (50 atoms, 16 k-points): 20 s on 4 vCPUs (AMD EPYC).", "Our DFT code, HSE06 single point with band energies (50 atoms, 8 k-points, bands at 3 k-points): 2.9 min on 16 vCPUs (AMD EPYC).", "Our DFT code, r²SCAN single point with band energies (50 atoms, 32 k-points, bands at 4 k-points): 15 s on 16 vCPUs (AMD EPYC).", "Our DFT code, r²SCAN DFPT Γ-point phonons, permittivity and Born charges with their ground state (50 atoms, 16 k-points, further k-points of its own for the field's response): 3.5 min on 16 vCPUs (AMD EPYC).", "pydefect, finite-size charge corrections, 48 runs: 2 to 5 s each on 4 vCPUs, summing to 2.0 min.", "Our DFT code, r²SCAN single point, 4 runs (100 atoms, 1 k-point): from 27 s to 64 s (charged cell) on 4 vCPUs (Intel Xeon), summing to 2.7 min.", "Our DFT code, r²SCAN single point with band energies (50 atoms, 32 k-points, bands at 12 k-points): 72 s on 4 vCPUs (Intel Xeon).", "Its runs, timed or not, include those on the perfect crystal, and any on an element, but not those behind its hull of competing phases."]}}